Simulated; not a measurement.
{"material": "CuAu(101) on SrO-ended SrTiO₃(001) (cubic perovskite structure)", "family": "metal films on oxides and halides", "design": {"metal": "CuAu(101)", "substrate": "SrTiO3(001):SrO"}, "interface": "CuAu(101) on SrO-ended SrTiO₃(001) (cubic perovskite structure)", "metal_structure": "L1₀", "model": "A clean film on a clean face, at 0 K. It is strained to a common cell with at least six of its atoms to a layer, and never to a smaller one or a multiple of that, even where the two lattices match, so it usually meets the face at many different sites. The work of adhesion is the work to part them, or twice the metal's surface energy if that is less. The contact angle follows from it by the Young–Dupré equation.", "method": "r²SCAN+rVV10 with PAW at 450 eV, in the DFT code. The learned potential PET-MAD searched for the face's reconstruction and the film's placing, and DFT relaxed the lowest that it found, with the ceramic's lower half held and the film's outer layers rigid. There is no dipole correction. Each material's crystal and surface energy, and an insulator's band edges, were calculated once beforehand, and aren't among this design's timed runs.", "check_against_measurements": {"summary": "The work of adhesion was compared with published wetting, mostly read at second hand (Harding 1970, Ogino 1973, Li 1992, Gladkikh 2015, and others). Nearly all is of liquid drops, whose works were divided by 0.78, the median ratio of the liquids' measured tensions to the calculated surface energies. On 46 pairs, changes were 0.73 J/m² off, against 0.84 for predicting none, but changes of substrate alone were no better than predicting none, and Fe, Co and Ni on silica came out about 1 J/m² too low. So the least change is supported only for a change of metal. A single contact angle, fitted to all pairs, does better, at 0.60. Pairs that reacted in the laboratory were left out, though some are allowed here, such as Ti on MgO. The angle was not scored, and the height and the barrier are unchecked. Three pairs that were found later, on Y₂O₃ and BaTiO₃, were missed by 0.4 to 0.6 J/m², and leave those figures nearly as they are. Only 16 of the listed crystals were compared, so the rest are unchecked, as are films of Sb, Bi and compounds.", "properties": {"work of adhesion": {"bar": "missed, with an error in a change of 0.73 J/m² where at most 0.45 was allowed, and 73% of signs right where 80% were needed", "least_change_taken_as_resolved": "0.8 J/m²"}}, "failed": {"a work of adhesion's change between two substrates": "an error in a change of 0.68 J/m², against a bar of 0.45 and 0.60 for predicting no change"}}, "warnings": ["There is no Hubbard U, and no spin unless the metal is a magnet, so electrons that pass to the oxide's cations are poorly described.", "The film is perfectly ordered, and none of its elements is let gather at a face. Its contact angle is only formal."], "work_of_adhesion_J_per_m2": 0.86, "work_to_part_J_per_m2": 0.86, "work_to_part_before_sides_relax_J_per_m2": 1.19, "work_to_part_by_PET_MAD_J_per_m2": 0.52, "given_back_as_sides_relax_J_per_m2": {"film": 0.24, "ceramic": 0.09}, "contact_angle_degrees": 113, "metal_surface_energy_J_per_m2": 1.41, "ceramic_surface_energy_mean_of_both_faces_J_per_m2": 1.43, "first_layer_above_highest_ceramic_atom_angstrom": 2.6, "first_layer_to_nearest_ceramic_atom": {"Au–Sr": {"least_angstrom": 3.3, "mean_angstrom": 3.38, "film_atoms": 6, "film_atoms_near_the_least": 6, "near_means_within_angstrom": 0.35}, "Au–O": {"least_angstrom": 3.17, "mean_angstrom": 3.3, "film_atoms": 6, "film_atoms_near_the_least": 6, "near_means_within_angstrom": 0.35}, "Au–Ti": {"least_angstrom": 4.9, "mean_angstrom": 4.97, "film_atoms": 6, "film_atoms_near_the_least": 6, "near_means_within_angstrom": 0.35}, "Cu–Sr": {"least_angstrom": 3.13, "mean_angstrom": 3.26, "film_atoms": 6, "film_atoms_near_the_least": 6, "near_means_within_angstrom": 0.35}, "Cu–O": {"least_angstrom": 1.96, "mean_angstrom": 2.99, "film_atoms": 6, "film_atoms_near_the_least": 2, "near_means_within_angstrom": 0.35}, "Cu–Ti": {"least_angstrom": 4.02, "mean_angstrom": 4.8, "film_atoms": 6, "film_atoms_near_the_least": 2, "near_means_within_angstrom": 0.35}}, "in_the_top_angstrom_of_a_cell_of_the_bare_face": "1 O and 1 Sr", "area_angstrom2": 75.9, "film_principal_strains": [0.0125, -0.0315], "angle_as_laid_between_film_shortest_in_plane_bond_and_face_shortest_repeat_degrees": 14.0, "k_mesh": [5, 2, 1], "electron_barrier_with_HSE06_edges_eV": 1.55, "ceramic_HSE06_gap_on_its_mesh_eV": 3.36, "barrier_range_over_the_middle_atoms_eV": 0.39, "barrier_definition": "The bulk's HSE06 conduction edge, lined up on the electrostatic potential at the slab's middle atoms, less the slab's r²SCAN+rVV10 Fermi level. The range is the span of those atoms' line-ups. That span is between single sites of a thin, relaxed slab, and isn't the mean's error. In 173 test designs the innermost atoms alone moved the mean by at most about 0.25 eV.", "bulk_HSE06_and_r2SCAN_edges_seconds_on_16_CPUs": 19, "crystals": ["CuAu is indexed in P4/mmm, with a = 2.845 Å, c = 3.533 Å, as DFT relaxed it. It started from the Crystallography Open Database's entry 9004223, which PET-MAD relaxed first."], "structure_relaxed_by_PET_MAD": {"cell_angstrom": [[3.897, 3.897, 0.0], [-11.691, 7.794, 0.0], [0.0, 0.0, 30.381]], "elements": ["Sr", "Sr", "Sr", "Sr", "Sr", "O", "O", "O", "O", "O", "Ti", "Ti", "Ti", "Ti", "Ti", "O", "O", "O", "O", "O", "O", "O", "O", "O", "O", "Sr", "Sr", "Sr", "Sr", "Sr", "O", "O", "O", "O", "O", "Ti", "Ti", "Ti", "Ti", "Ti", "O", "O", "O", "O", "O", "O", "O", "O", "O", "O", "Sr", "Sr", "Sr", "Sr", "Sr", "O", "O", "O", "O", "O", "Ti", "Ti", "Ti", "Ti", "Ti", "O", "O", "O", "O", "O", "O", "O", "O", "O", "O", "Cu", "Cu", "Cu", "Cu", "Cu", "Cu", "Au", "Au", "Au", "Au", "Au", "Au", "Cu", "Cu", "Cu", "Cu", "Cu", "Cu", "Au", "Au", "Au", "Au", "Au", "Au", "Cu", "Cu", "Cu", "Cu", "Cu", "Cu", "Au", "Au", "Au", "Au", "Au", "Au", "Cu", "Cu", "Cu", "Cu", "Cu", "Cu", "Au", "Au", "Au", "Au", "Au", "Au"], "positions_angstrom": [[-7.793, 7.794, 15.053], [-3.892, 3.894, 15.139], [-3.916, 7.809, 15.136], [-11.67, 7.771, 15.134], [-0.007, 3.906, 15.14], [-5.915, 5.928, 15.34], [-2.025, 2.029, 15.209], [-1.877, 5.772, 15.213], [-5.841, 9.733, 15.184], [2.032, 1.878, 15.344], [-5.847, 5.847, 13.34], [-1.962, 1.962, 13.374], [-1.941, 5.837, 13.374], [-5.848, 9.743, 13.347], [-9.746, 9.747, 13.338], [-7.784, 5.84, 13.272], [0.001, 5.838, 13.227], [-3.908, 5.852, 13.364], [-7.799, 9.743, 13.272], [0.018, 1.948, 13.37], [-5.842, 7.786, 13.267], [-1.951, 3.897, 13.225], [-5.842, 3.911, 13.368], [-9.745, 7.801, 13.279], [1.959, 3.884, 13.368], [-7.793, 7.793, 11.307], [-3.89, 3.89, 11.313], [-3.892, 7.789, 11.314], [-0.005, 0.006, 11.314], [-0.011, 3.908, 11.312], [-5.828, 5.825, 11.351], [-1.913, 1.913, 11.313], [-1.981, 5.879, 11.313], [-5.844, 9.744, 11.302], [1.93, 1.965, 11.355], [-5.846, 5.846, 9.406], [-1.949, 1.949, 9.406], [-1.949, 5.846, 9.406], [-5.846, 9.743, 9.406], [1.948, 1.949, 9.406], [-7.794, 5.846, 9.406], [0.0, 5.846, 9.406], [-3.897, 5.846, 9.406], [-7.794, 9.743, 9.406], [0.0, 1.949, 9.406], [-5.846, 7.794, 9.406], [-1.949, 3.897, 9.406], [-5.846, 3.897, 9.406], [-9.743, 7.794, 9.406], [1.948, 3.897, 9.406], [-7.781, 7.809, 7.338], [-3.884, 3.912, 7.338], [-3.884, 7.809, 7.338], [0.014, 0.015, 7.338], [0.014, 3.912, 7.338], [-5.857, 5.836, 7.431], [-1.96, 1.939, 7.431], [-1.96, 5.836, 7.431], [-5.857, 9.734, 7.431], [1.937, 1.939, 7.431], [-5.798, 5.894, 5.595], [-1.901, 1.997, 5.595], [-1.901, 5.894, 5.595], [-5.798, 9.791, 5.595], [1.996, 1.997, 5.595], [-7.84, 5.808, 5.501], [-0.046, 5.808, 5.501], [-3.943, 5.808, 5.501], [-7.84, 9.705, 5.501], [-0.046, 1.911, 5.501], [-5.888, 7.754, 5.5], [-1.991, 3.857, 5.5], [-1.991, 7.754, 5.5], [-9.785, 7.754, 5.5], [1.906, 3.857, 5.5], [-6.102, 6.106, 17.363], [-9.444, 9.462, 17.351], [-12.608, 12.658, 18.213], [-4.164, 8.129, 18.231], [-7.393, 11.346, 18.24], [-10.645, 14.593, 18.207], [-3.555, 5.546, 18.119], [-6.794, 8.776, 18.079], [-10.015, 12.011, 18.112], [-1.596, 7.488, 18.124], [-4.83, 10.745, 18.087], [-11.967, 10.064, 18.118], [-4.79, 4.844, 20.398], [-8.028, 8.086, 20.367], [-11.282, 11.335, 20.389], [-2.848, 6.8, 20.405], [-6.08, 10.033, 20.383], [-9.328, 13.278, 20.404], [-5.45, 7.429, 20.374], [-8.688, 10.665, 20.39], [-11.939, 13.942, 20.434], [-3.471, 9.407, 20.378], [-10.607, 8.744, 20.389], [-13.889, 11.994, 20.433], [-6.691, 6.747, 22.665], [-9.939, 9.994, 22.665], [-13.186, 13.242, 22.665], [-4.743, 8.695, 22.665], [-7.99, 11.943, 22.665], [-11.238, 15.19, 22.665], [-4.093, 6.097, 22.665], [-7.341, 9.345, 22.665], [-10.588, 12.592, 22.665], [-2.145, 8.046, 22.665], [-5.392, 11.294, 22.665], [-12.537, 10.644, 22.665], [-5.414, 5.469, 24.881], [-8.661, 8.717, 24.881], [-11.909, 11.964, 24.881], [-3.465, 7.418, 24.881], [-6.713, 10.665, 24.881], [-9.96, 13.913, 24.881], [-6.063, 8.067, 24.881], [-9.311, 11.315, 24.881], [-12.558, 14.562, 24.881], [-4.114, 10.016, 24.881], [-11.259, 9.366, 24.881], [-14.507, 12.614, 24.881]]}, "structure_relaxed_by_DFT": {"cell_angstrom": [[3.897, 3.897, 0.0], [-11.691, 7.794, 0.0], [0.0, 0.0, 30.381]], "elements": ["Sr", "Sr", "Sr", "Sr", "Sr", "O", "O", "O", "O", "O", "Ti", "Ti", "Ti", "Ti", "Ti", "O", "O", "O", "O", "O", "O", "O", "O", "O", "O", "Sr", "Sr", "Sr", "Sr", "Sr", "O", "O", "O", "O", "O", "Ti", "Ti", "Ti", "Ti", "Ti", "O", "O", "O", "O", "O", "O", "O", "O", "O", "O", "Sr", "Sr", "Sr", "Sr", "Sr", "O", "O", "O", "O", "O", "Ti", "Ti", "Ti", "Ti", "Ti", "O", "O", "O", "O", "O", "O", "O", "O", "O", "O", "Cu", "Cu", "Cu", "Cu", "Cu", "Cu", "Au", "Au", "Au", "Au", "Au", "Au", "Cu", "Cu", "Cu", "Cu", "Cu", "Cu", "Au", "Au", "Au", "Au", "Au", "Au", "Cu", "Cu", "Cu", "Cu", "Cu", "Cu", "Au", "Au", "Au", "Au", "Au", "Au", "Cu", "Cu", "Cu", "Cu", "Cu", "Cu", "Au", "Au", "Au", "Au", "Au", "Au"], "positions_angstrom": [[-7.782, 7.785, 15.023], [-3.882, 3.885, 15.1], [-3.905, 7.805, 15.093], [-11.664, 7.77, 15.1], [-0.008, 3.908, 15.109], [-5.921, 5.929, 15.354], [-2.03, 2.032, 15.206], [-1.87, 5.767, 15.204], [-5.833, 9.727, 15.174], [2.048, 1.857, 15.372], [-5.839, 5.842, 13.293], [-1.955, 1.957, 13.359], [-1.932, 5.831, 13.354], [-5.839, 9.738, 13.331], [-9.738, 9.74, 13.3], [-7.779, 5.839, 13.262], [0.004, 5.841, 13.214], [-3.909, 5.847, 13.356], [-7.799, 9.743, 13.269], [0.022, 1.941, 13.372], [-5.838, 7.781, 13.259], [-1.944, 3.894, 13.213], [-5.844, 3.911, 13.358], [-9.741, 7.801, 13.272], [1.959, 3.877, 13.37], [-7.792, 7.792, 11.287], [-3.881, 3.882, 11.294], [-3.889, 7.787, 11.293], [-0.004, 0.004, 11.296], [-0.012, 3.91, 11.295], [-5.825, 5.824, 11.355], [-1.907, 1.907, 11.32], [-1.984, 5.881, 11.318], [-5.845, 9.744, 11.307], [1.93, 1.966, 11.362], [-5.846, 5.846, 9.406], [-1.949, 1.949, 9.406], [-1.949, 5.846, 9.406], [-5.846, 9.743, 9.406], [1.948, 1.949, 9.406], [-7.794, 5.846, 9.406], [0.0, 5.846, 9.406], [-3.897, 5.846, 9.406], [-7.794, 9.743, 9.406], [0.0, 1.949, 9.406], [-5.846, 7.794, 9.406], [-1.949, 3.897, 9.406], [-5.846, 3.897, 9.406], [-9.743, 7.794, 9.406], [1.948, 3.897, 9.406], [-7.781, 7.809, 7.338], [-3.884, 3.912, 7.338], [-3.884, 7.809, 7.338], [0.014, 0.015, 7.338], [0.014, 3.912, 7.338], [-5.857, 5.836, 7.431], [-1.96, 1.939, 7.431], [-1.96, 5.836, 7.431], [-5.857, 9.734, 7.431], [1.937, 1.939, 7.431], [-5.798, 5.894, 5.595], [-1.901, 1.997, 5.595], [-1.901, 5.894, 5.595], [-5.798, 9.791, 5.595], [1.996, 1.997, 5.595], [-7.84, 5.808, 5.501], [-0.046, 5.808, 5.501], [-3.943, 5.808, 5.501], [-7.84, 9.705, 5.501], [-0.046, 1.911, 5.501], [-5.888, 7.754, 5.5], [-1.991, 3.857, 5.5], [-1.991, 7.754, 5.5], [-9.785, 7.754, 5.5], [1.906, 3.857, 5.5], [-6.053, 6.079, 17.3], [-9.406, 9.427, 17.307], [-12.562, 12.605, 18.178], [-4.127, 8.068, 18.201], [-7.351, 11.296, 18.201], [-10.607, 14.548, 18.144], [-3.517, 5.502, 18.068], [-6.767, 8.734, 18.04], [-9.977, 11.967, 18.067], [-1.559, 7.452, 18.073], [-4.79, 10.704, 18.047], [-11.928, 10.022, 18.07], [-4.787, 4.834, 20.336], [-8.023, 8.072, 20.316], [-11.272, 11.321, 20.33], [-2.844, 6.787, 20.33], [-6.077, 10.02, 20.313], [-9.321, 13.262, 20.335], [-5.45, 7.416, 20.324], [-8.686, 10.652, 20.332], [-11.937, 13.932, 20.368], [-3.474, 9.392, 20.324], [-10.607, 8.732, 20.333], [-13.887, 11.981, 20.367], [-6.739, 6.784, 22.574], [-9.986, 10.031, 22.574], [-13.234, 13.279, 22.574], [-4.79, 8.732, 22.574], [-8.038, 11.98, 22.574], [-11.285, 15.227, 22.574], [-4.141, 6.134, 22.574], [-7.388, 9.382, 22.574], [-10.636, 12.629, 22.574], [-2.192, 8.083, 22.574], [-5.44, 11.33, 22.574], [-12.584, 10.681, 22.574], [-5.461, 5.506, 24.79], [-8.709, 8.754, 24.79], [-11.956, 12.001, 24.79], [-3.513, 7.455, 24.79], [-6.76, 10.702, 24.79], [-10.008, 13.95, 24.79], [-6.111, 8.104, 24.79], [-9.358, 11.352, 24.79], [-12.606, 14.599, 24.79], [-4.162, 10.053, 24.79], [-11.307, 9.403, 24.79], [-14.554, 12.651, 24.79]]}, "run_times": ["search of a film's placings with PET-MAD (123 atoms): 105 s on 16 vCPUs (AMD EPYC).", "r²SCAN+rVV10 relaxation of a slab, 5 runs (48 to 123 atoms): 57 to 2,081 s each on 16 vCPUs (AMD EPYC, Intel Xeon).", "r²SCAN+rVV10 levels of a slab (123 atoms): 334 s on 16 vCPUs (Intel Xeon)."]}